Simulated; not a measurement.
{"formula": "LaSc2", "space_group": "C2/m", "property": "relaxed structure and formation energy", "method": {"name": "r²SCAN", "program": "dft", "known_error": "On alloys and other crystals with few anions or none in our tests, it missed measured formation enthalpies by 0.05 eV per atom and volumes by 1.5% on average. Its competing phases and elements may have used any of our builds. Put on one zero, their energies agreed within 0.13 meV per atom in nine of ten, but about one magnetic run in fifty ended in another state."}, "notes": ["A learned potential took the relaxation's first steps, and DFT finished it. No distortion of lower symmetry was looked for, except any that an order of spins or orbitals brings, so the crystal may be unstable against one.", "The hull is built from a list of measured and predicted phases of these elements, in the same method. Most of those were relaxed by a learned potential and then loosely by DFT, which in a few left the potential's cell as it was.", "In our tests the cohesive energies of 22 transition metals missed by 0.4 eV per atom on average, and a compound carries its elements' errors in proportion.", "The states at the Fermi level are averaged over about 0.1 eV.", "A label such as Sc1 counts that element's sites, in the structure's order.", "The formation energy is relative to double hcp La and hcp Sc (ferromagnetic in r²SCAN, unlike the real metal; the moments lower that metal by about 40 meV per Sc atom).", "Our list of phases has no other structure of this formula, so none was compared."], "caution": "Some of these results are doubtful; see the notes after them.", "values": {"formation_energy_eV_per_atom": 0.076, "energy_above_hull_meV_per_atom": 76, "cohesive_energy_eV_per_atom": 3.92, "band_gap_eV": 0.0, "states_at_fermi_level_per_eV_per_atom": 1.3, "unenhanced_sommerfeld_coefficient_mJ_per_K2_per_mol_of_atoms": 3.07, "density_g_per_cm3": 4.37, "volume_Å3_per_atom": 29.01, "magnetic_order": "antiferromagnetic", "kind_of_order_is_decided_in_this_method": false, "net_moment_μB_per_formula_unit": 0.0, "dimensions_of_bonding": 3, "is_polar": false, "nearest_neighbours_Å": {"Sc–Sc": 3.15, "La–Sc": 3.38}, "neighbours": {"La": "9 Sc at 3.38 to 3.69 Å and 3 La (1 at 3.42 and 2 at 3.53 Å) [anticuboctahedron]", "Sc1": "7 Sc at 3.28 to 3.53 Å and 5 La (1 at 3.38, 2 at 3.47 and 2 at 3.69 Å) [anticuboctahedron]", "Sc2": "8 Sc at 3.15 to 3.75 Å and 4 La (2 at 3.46 and 2 at 3.49 Å) [anticuboctahedron]"}, "lowest_mixture_of_other_formulas": [{"formula": "Sc", "share_of_atoms": 0.667}, {"formula": "La", "share_of_atoms": 0.333}], "energy_above_that_mixture_meV_per_atom": 76}, "structure": {"cell": {"a": 12.598, "b": 3.53, "c": 8.031, "beta": 102.89}, "sites": [["La", "4i", 0.0186, 0, 0.2953], ["Sc", "4i", 0.2927, 0, 0.3557], ["Sc", "4i", 0.3481, 0, 0.9725]], "relaxed_in": "r²SCAN", "before_relaxation": {"source": "a calculated one from the Alexandria database", "space_group": "C2/m", "cell": {"a": 12.561, "b": 3.528, "c": 7.959, "beta": 103.54}, "sites": [["La", "4i", 0.0202, 0, 0.2931], ["Sc", "4i", 0.2963, 0, 0.3587], ["Sc", "4i", 0.3469, 0, 0.97]]}}, "notes_on_the_results": {"notes": ["The magnetic order is undecided, since the lowest states are too close to rank with confidence. DFT often gives a metal weak moments that the real one lacks, so this one's may not be real."]}, "run_times": {"relaxation_and_ground_state": ["The learned potential PET-MAD, first guess at the structure, which DFT may not use (6 atoms): 15 s on 4 vCPUs (AMD EPYC).", "r²SCAN single point, 10 runs (6 atoms): from 15 s (200 k-points, light settings) to 72 s (200 k-points, spin-polarised, light settings) on 4 vCPUs (Intel Xeon), summing to 8.4 min.", "r²SCAN single point, 5 runs (spin-polarised): from 12 s (12 atoms, 120 k-points, light settings) to 77 s (12 atoms, 240 k-points) on 16 vCPUs, summing to 2.5 min.", "r²SCAN relaxation (6 atoms, 240 k-points, spin-polarised, 6 steps): 41 s on 16 vCPUs (AMD EPYC).", "r²SCAN single point with band energies (12 atoms, 240 k-points, bands at 183 k-points, spin-polarised): 43 s on 16 vCPUs (AMD EPYC).", "Together these used 97 vCPU-minutes."]}}